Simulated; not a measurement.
{"formula": "La2Mg3Co2Al", "space_group": "Cm", "property": "Bader charges", "method": {"name": "r²SCAN, with Bader's analysis of the density", "program": "our DFT code", "known_error": "In our tests on over 100 crystals, our DFT code's and VASP's mean charges of an element differed by 0.01 e in the median, and by about 0.3 e at most, in perchlorates, where our DFT code's match a calculation with all the electrons."}, "notes": ["Sites are numbered by element in the order of the structure's list, and are given only where an element's atoms differ by 0.05 e or more.", "A Bader charge is not an oxidation state: in a salt it's usually smaller, and in an alloy it also counts how the atoms share the space.", "Our own script averages the atoms' charges, and gives any maximum of the density on a bond between two like atoms of a non-metal or metalloid to those atoms.", "Electrons between the atoms, as in an electride, count as an atom's unless the density has a maximum there.", "The remaining notes are on the crystal's structure and ground state.", "r²SCAN puts the magnetic metals Cr, Fe and Co too low in energy beside many of their compounds, so one that has been made can seem unstable, most of all where that element is among its competing phases."], "caution": "The crystal's structure or ground state is in some doubt; see the notes after the results.", "values": {"mean_charges_e": {"La": 0.94, "Mg": 1.1, "Co": -2.53, "Al": -0.13}, "charges_of_unlike_sites_e": {"Mg1": 0.88, "Mg2": 1.36, "Mg3": 1.06, "Co1": -2.42, "Co2": -2.64}, "mean_basin_volumes_Å3": {"La": 25.7, "Mg": 10.8, "Co": 32.0, "Al": 22.0}}, "structure": {"cell": {"a": 9.884, "b": 4.481, "c": 7.66, "beta": 90.4}, "sites": [["La", "2a", 0, 0, 0], ["La", "2a", 0.0813, 0, 0.5146], ["Mg", "2a", 0.3765, 0, 0.3059], ["Mg", "2a", 0.379, 0, 0.7083], ["Mg", "2a", 0.7037, 0, 0.2001], ["Co", "2a", 0.2258, 0, 0.9844], ["Co", "2a", 0.8496, 0, 0.5238], ["Al", "2a", 0.7068, 0, 0.8099]], "relaxed_in": "r²SCAN", "starting_structure": "a calculated one from the Open Quantum Materials Database"}, "ground_state": {"method": "r²SCAN", "program": "our DFT code", "energy_above_hull_meV_per_atom": 122, "magnetic_order": "none", "kind_of_order_is_decided_in_this_method": false}, "notes_on_the_results": {"notes": ["The remaining notes are on the crystal's structure and ground state.", "A rougher run with a net moment of 1 μB held in the primitive cell lay 10.9 meV per atom lower, so a state with moments probably lies lower."]}, "run_times": {"this_property": ["Our DFT code, r²SCAN single point with Bader charges (8 atoms, 540 k-points): 34 s on 16 vCPUs (Intel Xeon)."]}}